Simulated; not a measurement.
{"formula": "RbSe6", "space_group": "C2/c", "property": "band gap", "method": {"name": "HSE06, without phonons or spin–orbit coupling", "program": "dft", "known_error": "In our tests HSE06 closed several narrow gaps, of up to 0.3 eV, and an optical one of 0.75 eV. A zero can also be false where the real crystal has a lower symmetry."}, "notes": ["The calculation keeps the crystal's symmetry, so it could miss a gap that needs orbitals or charges to order, or atoms to pair."], "values": {"band_gap_eV": 0.0}, "structure": {"cell": {"a": 10.562, "b": 7.043, "c": 11.193, "beta": 105.19}, "sites": [["Rb", "4e", 0, 0.1768, 0.25], ["Se", "8f", 0.0973, 0.198, 0.5844], ["Se", "8f", 0.1898, 0.5025, 0.6115], ["Se", "8f", 0.2274, 0.4811, 0.8737]], "relaxed_in": "r²SCAN+rVV10", "starting_structure": "a guess, made by putting other elements into another crystal's structure, and relaxing or resizing it with learned potentials"}, "ground_state": {"method": "r²SCAN+rVV10", "program": "dft", "energy_above_hull_meV_per_atom": 20, "band_gap_eV": 0.0, "magnetic_order": "none"}, "run_times": {"this_property": ["HSE06 single point with band energies (14 atoms, 42 k-points, bands at 11 k-points): 52 s on 32 vCPUs (Intel Xeon)."]}}